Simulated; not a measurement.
{"formula": "Zr2Co", "space_group": "I4/mcm", "property": "relaxed structure and ground state", "method": {"name": "vdW-DF-cx", "program": "VASP 6.6.1", "in_general": "The crystal is relaxed with density functional theory in VASP, a plane-wave PAW code, using vdW-DF-cx, a nonlocal van der Waals functional, with spin. DFT starts from a learned potential's guess (PET-MAD or PET-OMat) where that lies near the starting structure, and from the starting structure too where the guess goes far. A few collinear magnetic orders are tried wherever a moment survives, and the relaxation keeps the starting symmetry unless such an order lowers it. All this is at 0 K, for perfectly ordered crystals, without zero-point energy, spin–orbit coupling or a Hubbard U. VASP gives the energies, forces and stresses, and our own optimiser moves the atoms and the cell, with the stress corrected for the finite cutoff."}, "structure": {"cell": {"a": 6.263, "c": 5.424}, "sites": [["Zr", "8h", 0.1702, 0.6702, 0], ["Co", "4a", 0, 0, 0.25]], "relaxed_in": "vdW-DF-cx", "starting_structure": "a measured one from the Crystallography Open Database", "before_relaxation": {"space_group": "I4/mcm", "cell": {"a": 6.364, "c": 5.518}, "sites": [["Zr", "8h", 0.1704, 0.6704, 0], ["Co", "4a", 0, 0, 0.25]]}}, "values": {"volume_Å3_per_atom": 17.73, "density_g_per_cm3": 7.54, "formation_energy_eV_per_atom": -0.285, "band_gap_eV": 0.0, "magnetic_order": "none"}, "measured": ["Measured at an unlisted temperature: a = 6.364 Å and c = 5.518 Å (Havinga et al., Journal of the Less-Common Metals 27, 169, 1972; COD 1524514). The relaxed volume is 4.8% smaller. In the measured cell, the relaxed fractional coordinates put every atom within 0.01 Å of its measured place."], "notes_on_the_results": {"notes": ["Relaxed Zr₂Co: space group I4/mcm, 6 atoms in the primitive cell, 17.73 Å³ per atom, 7.54 g/cm³", "Neighbours: Zr has 4 Co at 2.69 Å and 11 Zr at 3.02 to 3.45 Å. Co has 8 Zr at 2.69 Å and 2 Co at 2.71 Å.", "Formation energy: −0.285 eV per atom, from hcp Zr (space group P6_3/mmc) and ferromagnetic hcp Co (space group P6_3/mmc).", "Magnetism: no moments. No lower state came from starting with parallel or opposed spins.", "Band gap (vdW-DF-cx): none, so it is a metal. The density of states at the Fermi level, averaged over about 0.1 eV, is 1.32 per eV per atom."]}, "run_times": {"this_calculation": ["VASP, vdW-DF-cx single point, 11 runs: from 36 s (6 atoms, 6×6×6 k-mesh, light settings) to 4.3 min (12 atoms, 108 k-points, spin-polarised, light settings) on 16 vCPUs, summing to 20 min.", "The learned potential PET-OMat, finite-difference Hessian to precondition DFT's relaxation, 2 runs (6 atoms): 7 to 8 s each on 4 vCPUs (AMD EPYC).", "VASP, vdW-DF-cx relaxation, 2 runs (6 atoms): 4.2 min (192 k-points, 5 steps) and 5.3 min (8×8×8 k-mesh, 4 steps) on 16 vCPUs (Intel Xeon).", "VASP, vdW-DF-cx single point with band energies (6 atoms, 8×8×8 k-mesh, bands at 106 k-points): 2.1 min on 16 vCPUs (AMD EPYC).", "Together these used 8.5 vCPU-hours."]}}